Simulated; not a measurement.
{"formula": "Ca2Cu5Al5", "space_group": "Pmmm", "property": "electric field gradients and quadrupole couplings", "method": {"name": "r²SCAN", "program": "dft", "known_error": "In our tests on 74 crystals, 83 quadrupole couplings of various elements lay typically 10% from the measured ones, and within 25% four times in five, though small ones can be far off."}, "notes": ["The gradients are for atoms at rest. Vzz is the tensor's principal value of largest size. A coupling is the size of eQVzz/h, for the isotope's tabulated quadrupole moment Q (Stone, IAEA, INDC(NDS)-0833, 2021). A site's number counts its element's sites in the structure's order."], "caution": "Some of these results are doubtful; see the notes after them.", "structure": {"cell": {"a": 4.078, "b": 5.324, "c": 9.104}, "sites": [["Ca", "1a", 0, 0, 0], ["Ca", "1g", 0, 0.5, 0.5], ["Cu", "1d", 0.5, 0, 0.5], ["Cu", "2q", 0, 0, 0.3389], ["Cu", "2r", 0, 0.5, 0.1679], ["Al", "1f", 0.5, 0.5, 0], ["Al", "4v", 0.5, 0.2498, 0.2603]], "relaxed_in": "r²SCAN", "starting_structure": "a guess, made by putting other elements into another crystal's structure, and relaxing or resizing it with learned potentials"}, "values": {"sites": {"Ca1": {"Vzz_1e21_V_per_m2": 1.69, "asymmetry": 0.03, "isotope": "43Ca", "quadrupole_coupling_size_MHz": 1.66, "highest_NQR_line_MHz": 0.356}, "Ca2": {"Vzz_1e21_V_per_m2": 1.55, "asymmetry": 0.1, "isotope": "43Ca", "quadrupole_coupling_size_MHz": 1.53, "highest_NQR_line_MHz": 0.327}, "Cu1": {"Vzz_1e21_V_per_m2": -4.38, "asymmetry": 0.41, "Vzz_axis": "along a", "isotope": "63Cu", "quadrupole_coupling_size_MHz": 23.3, "highest_NQR_line_MHz": 12.0}, "Cu2": {"Vzz_1e21_V_per_m2": 2.27, "asymmetry": 0.53, "Vzz_axis": "along b", "isotope": "63Cu", "quadrupole_coupling_size_MHz": 12.1, "highest_NQR_line_MHz": 6.32}, "Cu3": {"Vzz_1e21_V_per_m2": -1.11, "asymmetry": 0.19, "Vzz_axis": "along a", "isotope": "63Cu", "quadrupole_coupling_size_MHz": 5.93, "highest_NQR_line_MHz": 2.98}, "Al1": {"Vzz_1e21_V_per_m2": -1.23, "asymmetry": 0.54, "isotope": "27Al", "quadrupole_coupling_size_MHz": 4.37, "highest_NQR_line_MHz": 1.25}, "Al2": {"Vzz_1e21_V_per_m2": -0.97, "asymmetry": 0.96, "isotope": "27Al", "quadrupole_coupling_size_MHz": 3.45, "highest_NQR_line_MHz": 0.919}}}, "ground_state": {"method": "r²SCAN", "program": "dft", "energy_above_hull_meV_per_atom": 6, "magnetic_order": "none"}, "notes_on_the_results": {"notes": ["At Cu3, a coarser mesh of k-points changes the gradient by 10%.", "By Löwdin's projections, Cu1's d orbitals hold 9.73 electrons, and dxy + dx²−y² − (dxz + dyz)/2 − dz² is −0.03, with z along the axis of Vzz; Cu2's d orbitals hold 9.74 electrons, and dxy + dx²−y² − (dxz + dyz)/2 − dz² is −0.01, with z along the axis of Vzz; Cu3's d orbitals hold 9.72 electrons, and dxy + dx²−y² − (dxz + dyz)/2 − dz² is +0.06, with z along the axis of Vzz. These counts move charge from anions to cations, so they compare only between sites with like neighbours, and to about 0.03 electron. A positive imbalance makes Vzz more positive, but uneven p orbitals, which aren't counted, often outweigh it.", "At Ca1, Ca2, Al1 and Al2, a coarser mesh of k-points may change the gradient by up to a quarter, or by 0.04 × 10²¹ V/m² where it is small.", "Where the asymmetry is near 1, Vzz's sign and axis say little."]}, "run_times": {"this_property": ["r²SCAN single point with electric field gradients (12 atoms, 960 k-points): 19 s on 16 vCPUs (AMD EPYC).", "r²SCAN single point with electric field gradients (12 atoms, 432 k-points): 35 s on 4 vCPUs (AMD EPYC).", "r²SCAN single point (12 atoms, 432 k-points): 45 s on 4 vCPUs (AMD EPYC).", "Together these used 10 vCPU-minutes."]}}